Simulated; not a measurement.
{"formula": "ThP2N4", "space_group": "C2", "property": "Bader charges", "method": {"name": "r²SCAN, with Bader's analysis of the density", "program": "our DFT code", "known_error": "In our tests on over 100 crystals, our DFT code's and VASP's mean charges of an element differed by 0.01 e in the median, and by about 0.3 e at most, in perchlorates, where our DFT code's match a calculation with all the electrons."}, "notes": ["Sites are numbered by element in the order of the structure's list, and are given only where an element's atoms differ by 0.05 e or more.", "A Bader charge is not an oxidation state: in a salt it's usually smaller, and in an alloy it also counts how the atoms share the space.", "Our own script averages the atoms' charges, and gives any maximum of the density on a bond between two like atoms of a non-metal or metalloid to those atoms.", "The values leave out spin–orbit coupling.", "The remaining notes are on the crystal's structure and ground state.", "The gap in r²SCAN is typically 20 to 30% too narrow, by our tests."], "structure": {"cell": {"a": 8.86, "b": 6.096, "c": 7.423, "beta": 121.46}, "sites": [["Th", "2a", 0, 0, 0], ["Th", "2b", 0, 0.2582, 0.5], ["P", "4c", 0.0937, 0.6694, 0.3947], ["P", "4c", 0.2437, 0.392, 0.1978], ["N", "4c", 0.0338, 0.9025, 0.7007], ["N", "4c", 0.1504, 0.3032, 0.9668], ["N", "4c", 0.1901, 0.6456, 0.2482], ["N", "4c", 0.2244, 0.2297, 0.3668]], "relaxed_in": "r²SCAN", "starting_structure": "a calculated one from the Alexandria database"}, "values": {"mean_charges_e": {"Th": 2.58, "P": 2.82, "N": -2.06}, "charges_of_unlike_sites_e": {"Th1": 2.63, "Th2": 2.53, "P1": 2.15, "P2": 3.5, "N1": -2.08, "N2": -1.98, "N3": -2.07, "N4": -2.1}, "mean_basin_volumes_Å3": {"Th": 18.1, "P": 6.4, "N": 13.7}}, "ground_state": {"method": "r²SCAN", "program": "our DFT code", "energy_above_hull_meV_per_atom": 232, "magnetic_order": "none"}, "run_times": {"this_property": ["Our DFT code, r²SCAN single point with Bader charges (14 atoms, 245 k-points): 84 s on 4 vCPUs (Intel Xeon)."]}}